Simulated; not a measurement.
{"film": "amorphous Ga–Zn oxide (Ga:Zn = 2:1)", "defect": "an oxygen vacancy", "method": "Plane-wave PAW DFT in VASP 6.6.1, with the potentials In_d, Ga_d_GW, Zn, O and H, at 450 eV, in a periodic amorphous cell of about 72 metal atoms, made self-consistent at the one k-point (¼, ¼, ¼). Each run begins with a rough one in PBEsol, which in a charged cell gives a BRMIX warning, as it starts from neutral atoms. Every run is a single point at a structure that r²SCAN relaxed in our DFT code, in a cell that a learned potential had quenched. A defect's structure is a minimum from a search about one site. It needn't be the lowest there, nor its charge the stable one. The cell has one defect for about 100 O, and a uniform background cancels any charge. Its O are matched to the perfect film's by the least movement, which also names any vacant site, and a distance from the defect is from the nearest of that site and its H. r²SCAN and LAK are meta-GGAs, and HSE06 is a screened hybrid. A hyperfine coupling, as ESR or ENDOR sees it, is between the cell's one unpaired electron and a nucleus, with the atoms at rest, scalar relativity and no spin–orbit coupling. It has an isotropic (Fermi contact) part and a dipolar one, and its principal values include both. The core's polarisation is included for O, and left out for the metals. The nuclear g-factors are 5.586 for ¹H, −0.758 for ¹⁷O, 1.231 for ¹¹⁵In, 1.344 for ⁶⁹Ga and 0.350 for ⁶⁷Zn, from PySCF's table. An atom's spin is that within its own sphere, so the atoms' spins add up to less than one, and H's small sphere holds only about 37% of a neutral H atom's. The spread is the share of the atoms over which the spin lies, by the participation ratio of their spins' sizes. The pattern's standard deviation is that in field of all the ESR lines together, resolved splittings included, from the couplings of all the cell's In, Ga and H, taken as those isotopes, over all directions, at a g of 2 and in a much greater field. It isn't one line's width, and where one nucleus gives most of it, ESR may see separate lines. In, Ga and Zn count as bonded to O within 2.65, 2.35 and 2.5 Å, and to H within 2.45, 2.2 and 2.25, and H to O within 1.3.", "film's_making": "The film is modelled by 8 cubic, periodic and stoichiometric cells of 168 atoms, with no surface and no hydrogen of their own. A learned potential cooled each from a melt, at 10 K/ps from 1,900 to 700 K, at no pressure. r²SCAN relaxed the cells to zero pressure, though a cube keeps a shear stress of about 1 GPa, and aged them: it put a vacancy (neutral, and +2) or a proton at each O, or a hydride beside each metal atom, relaxed, undid that and relaxed again, and kept any form that was over 0.04 eV lower with no O–O or metal–metal bond. A wider search can still find lower ones. A sputtered or ALD film isn't made so, and its structure may differ.", "known_errors": "Such a form is almost never the stable one, and many sites have none. Of about 2,100, 99% lay over the mean of the two neighbouring charges in HSE06, and a neutral H atom by 1.7 to 3.2 eV. In eight small radicals in r²SCAN, each element's largest principal values were on average within 3% of those of PySCF with all electrons. In another, whose spin lies in a p orbital of O, r²SCAN's isotropic part there was 50% too large, and HSE06's 4%. At a Zn with spin in its d shell, the core's term that is left out can exceed the isotropic coupling. In six defects' cells in r²SCAN, four k-points moved the largest isotropic coupling by at most 3%, though in three the gap closed, so a larger cell, which wasn't tried, might not hold the electron so. LAK's and HSE06's values are at r²SCAN's structure, and would differ at their own. No second code has repeated a film.", "lab_check": "Against the largest principal values at ten nuclei, of interstitial Zn in ZnSe, H in CaF₂, muonium in MgO and the radicals ZnH, GaO and InO, HSE06's median miss was 5%, with eight within 30%, which passes our bars of 15% and three quarters. r²SCAN's was 5%, and LAK's 6%. But the only Ga and In among them, in GaO and InO, were 46 and 68% too small in HSE06, 30 and 44% in r²SCAN, and 10 and 12% in LAK. We found no measured coupling of a vacancy, or in a film.", "series": "Hyperfine couplings: oxygen vacancies in amorphous Ga–Zn oxide (Ga:Zn = 2:1)", "cell": {"name": "cell 7, site 136", "atoms_with_no_defect": "Ga48 Zn24 O96", "side_Å": 12.9, "film's_density_g/cm³": 5.08}, "charge": "+1", "metals_about_the_vacant_site_in_the_perfect_film": "Ga2Zn", "atoms_within_4_Å_of_the_defect_or_described_below,_by_their_numbers_in_this_cell,_xyz_in_Å": "the vacant site: 0.00 0.00 0.00; Ga 24: 1.13 -0.72 0.70; O 109: -2.12 0.33 0.12; Zn 66: -1.17 1.50 1.35; Ga 33: 0.85 0.48 -2.22; O 142: 0.99 -2.33 -0.32; O 124: -0.11 2.70 0.18; O 73: 0.68 -1.37 2.40; O 153: -0.95 0.85 -2.65; O 76: 2.82 0.20 0.99; O 160: 1.95 1.74 -1.50; Ga 47: -2.37 1.18 -1.49; Ga 20: -2.76 -1.35 0.50; O 131: 0.40 1.84 2.57; O 165: 1.53 -1.07 -2.76; Ga 32: 3.03 1.78 -0.05; O 129: -1.85 -2.52 1.60; Ga 0: -1.04 -1.44 3.11; O 80: -2.73 -2.03 -1.20; Ga 12: 0.99 3.25 1.51; Ga 15: 1.19 -2.77 -2.19; O 146: -2.40 -0.23 2.91; Ga 14: 3.57 0.10 2.72; Ga 1: 1.11 -3.98 0.56; Zn 59: 1.98 -2.68 3.24", "electrons": "one more than O²⁻, OH⁻, H⁻ and H₂ need", "spin's_spread": {"r²SCAN": 0.03, "LAK": 0.03, "HSE06": 0.026}, "atom_with_the_most_spin_in_its_sphere": {"r²SCAN": "Ga 24", "LAK": "Ga 24", "HSE06": "Ga 24"}, "nuclei,_which_are_any_H_and_the_atoms_with_the_most_spin_or_contact_density": [{"nucleus": "⁶⁹Ga of atom 24", "neighbours": "O at 1.87, 1.91 and 1.95 Å; nearest metal Ga at 3.17 Å", "from_the_defect_Å": 1.51, "in_the_perfect_film": "O at 1.80, 1.84, 1.89 and 1.90 Å; nearest metal Ga at 2.97 Å", "moved_from_there_Å": 0.28, "spin_in_s,_p_and_d": {"r²SCAN": "0.159 0.112 0.004", "LAK": "0.163 0.110 0.003", "HSE06": "0.166 0.113 0.007"}, "isotropic_coupling_MHz": {"r²SCAN": 3135, "LAK": 3253, "HSE06": 3239}, "principal_values_MHz": {"r²SCAN": [3065, 3066, 3275], "LAK": [3179, 3180, 3402], "HSE06": [3166, 3167, 3384]}}, {"nucleus": "¹⁷O of atom 142", "neighbours_(and_how_many_O_each_metal_has)": "Ga at 1.88 Å (4 O), Ga at 1.91 Å (3 O), Ga at 1.94 Å (5 O)", "from_the_defect_Å": 2.55, "in_the_perfect_film": "Ga at 1.87 Å (4 O), Ga at 1.89 Å (4 O), Ga at 1.92 Å (4 O)", "moved_from_there_Å": 0.31, "spin_in_s,_p_and_d": {"r²SCAN": "0.010 0.061 0.000", "LAK": "0.010 0.066 0.000", "HSE06": "0.010 0.059 0.000"}, "isotropic_coupling_MHz": {"r²SCAN": -89, "LAK": -91, "HSE06": -90}, "principal_values_MHz": {"r²SCAN": [-76, -76, -114], "LAK": [-79, -79, -116], "HSE06": [-78, -78, -115]}}, {"nucleus": "¹⁷O of atom 76", "neighbours_(and_how_many_O_each_metal_has)": "Ga at 1.90 Å (4 O), Ga at 1.90 Å (4 O), Ga at 1.95 Å (3 O)", "from_the_defect_Å": 2.99, "in_the_perfect_film": "Ga at 1.90 Å (4 O), Ga at 1.91 Å (4 O), Ga at 1.92 Å (4 O)", "moved_from_there_Å": 0.04, "spin_in_s,_p_and_d": {"r²SCAN": "0.008 0.050 0.000", "LAK": "0.008 0.053 0.000", "HSE06": "0.009 0.049 0.000"}, "isotropic_coupling_MHz": {"r²SCAN": -77.4, "LAK": -78.1, "HSE06": -79.1}, "principal_values_MHz": {"r²SCAN": [-67.0, -67.4, -97.8], "LAK": [-68.2, -68.3, -97.9], "HSE06": [-68.5, -69.2, -99.8]}}, {"nucleus": "⁶⁹Ga of atom 33", "neighbours": "O at 1.78, 1.82, 1.89 and 2.00 Å; nearest metal Ga at 2.75 Å", "from_the_defect_Å": 2.42, "in_the_perfect_film": "O at 1.83, 1.84, 1.85 and 1.88 Å; nearest metal Ga at 2.97 Å", "moved_from_there_Å": 0.58, "spin_in_s,_p_and_d": {"r²SCAN": "0.002 0.010 0.008", "LAK": "0.000 0.007 0.008", "HSE06": "0.002 0.011 0.008"}, "isotropic_coupling_MHz": {"r²SCAN": 29.7, "LAK": 1.9, "HSE06": 24.0}, "principal_values_MHz": {"r²SCAN": [18.6, 18.9, 51.6], "LAK": [-9.4, -9.6, 24.8], "HSE06": [12.9, 13.0, 46.1]}}, {"nucleus": "⁶⁹Ga of atom 14", "neighbours": "O at 1.84, 1.85, 1.88 and 1.90 Å; nearest metal Ga at 3.19 Å", "from_the_defect_Å": 4.5, "in_the_perfect_film": "O at 1.82, 1.86, 1.88 and 1.92 Å; nearest metal Ga at 3.15 Å", "moved_from_there_Å": 0.09, "spin_in_s,_p_and_d": {"r²SCAN": "0.003 0.003 0.001", "LAK": "0.003 0.003 0.001", "HSE06": "0.003 0.004 0.001"}, "isotropic_coupling_MHz": {"r²SCAN": 63.2, "LAK": 56.1, "HSE06": 57.9}, "principal_values_MHz": {"r²SCAN": [60.3, 60.5, 68.8], "LAK": [53.0, 53.2, 62.1], "HSE06": [55.0, 55.3, 63.5]}}, {"nucleus": "⁶⁷Zn of atom 59", "neighbours": "O at 1.94, 1.99, 2.02 and 2.02 Å; nearest metal Zn at 2.89 Å", "from_the_defect_Å": 4.64, "in_the_perfect_film": "O at 1.95, 1.97, 1.97 and 2.04 Å; nearest metal Zn at 2.86 Å", "moved_from_there_Å": 0.2, "spin_in_s,_p_and_d": {"r²SCAN": "0.003 0.002 0.002", "LAK": "0.003 0.002 0.002", "HSE06": "0.003 0.002 0.001"}, "isotropic_coupling_MHz": {"r²SCAN": 12.6, "LAK": 11.2, "HSE06": 11.3}, "principal_values_MHz": {"r²SCAN": [11.8, 12.4, 13.6], "LAK": [10.4, 11.0, 12.3], "HSE06": [10.6, 11.1, 12.2]}}, {"nucleus": "⁶⁹Ga of atom 1", "neighbours": "O at 1.81, 1.85, 1.88 and 1.88 Å; nearest metal Ga at 3.01 Å", "from_the_defect_Å": 4.17, "in_the_perfect_film": "O at 1.81, 1.84, 1.87 and 1.89 Å; nearest metal Ga at 3.09 Å", "moved_from_there_Å": 0.13, "spin_in_s,_p_and_d": {"r²SCAN": "0.003 0.003 0.001", "LAK": "0.002 0.003 0.001", "HSE06": "0.002 0.003 0.001"}, "isotropic_coupling_MHz": {"r²SCAN": 51.0, "LAK": 45.9, "HSE06": 45.7}, "principal_values_MHz": {"r²SCAN": [47.9, 48.6, 56.6], "LAK": [42.6, 43.2, 51.7], "HSE06": [42.7, 43.2, 51.3]}}], "ESR_pattern's_standard_deviation_mT": {"whole": {"r²SCAN": 125.3, "LAK": 130.0, "HSE06": 129.5}, "without_the_nucleus_that_adds_most": {"r²SCAN": 3.7, "LAK": 3.1, "HSE06": 3.3}}, "run_times": ["r²SCAN single point with spin, and hyperfine couplings, in VASP (167 atoms): 973 s on 16 vCPUs (Intel Xeon).", "LAK single point with spin, and hyperfine couplings, in VASP (167 atoms): 2,683 s on 16 vCPUs (AMD EPYC).", "HSE06 single point with spin, and hyperfine couplings, in VASP (167 atoms): 3,405 s on 32 vCPUs (Intel Xeon)."]}